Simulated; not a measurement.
{"formula": "Ba3Pt4Zn2In2", "space_group": "P-3m1", "property": "orbital make-up of the electronic states", "method": {"name": "r²SCAN, with Löwdin's projections of the states", "program": "our DFT code", "known_error": "In our tests on 61 crystals, our DFT code and VASP agreed within 0.05 eV on a centre and 1 point on a share nine times in ten, but another choice of orbitals often changes a share by 10 to 60% of itself, and typically moves a centre by 0.1 eV, or by 0.3 for an early metal's d and 0.7 for a metal's p."}, "notes": ["Our DFT code projects the states on free atoms' orbitals, made orthogonal by Löwdin's method, and our own script averages over energy, so counts and shares are approximate.", "A shell's centre is the mean energy of the middle 80% of its filled states, over all its element's atoms, and its marks are the means around their 10% and 90% points. Its count includes its share of the bonds, so a formally empty shell has one too.", "In our tests against measurement (in arXiv:1505.05245 and arXiv:2007.11150), r²SCAN put the d states of Zn and Cd 1.6 to 3.2 eV too high.", "Energies are from the Fermi level, and states are counted down to −12 eV, or −17 for Ba 5p, Zn 3d, In 5s and In 5p. A shell may have gaps between its marks, so its centre is a mean and needn't be a level. Weight in a distant band can pull a mark far out, and the centre too.", "Densities of states are of both spins, and are converged to about 5%, except beside narrow peaks and in dips. Those at the Fermi level are averaged over about 0.1 eV, so beside a steep edge they take in its tail.", "The rest of the states lies in shells that aren't named, such as most elements' outer s, or in no orbital, as between the atoms. Most metals' empty p shells aren't projected on, so their neighbours' counts and shares take in part of that weight.", "The empty d shell of Ba is projected on for the shares, and not for the counts.", "The d shell of Ba is wide enough to take in part of the neighbours' states, so its weight at the Fermi level can be too high.", "These states are calculated without spin–orbit coupling, which would split Ba 5p, In 5p and Pt 5d."], "values": {"filled_shells": {"Ba 5p": {"electrons_per_atom": 6.0, "centre_eV": -13.65, "lower_mark_eV": -13.8, "upper_mark_eV": -13.4}, "Pt 5d": {"electrons_per_atom": 9.4, "centre_eV": -2.92, "lower_mark_eV": -4.0, "upper_mark_eV": -2.2}, "Zn 3d": {"electrons_per_atom": 10.0, "centre_eV": -7.39, "lower_mark_eV": -7.5, "upper_mark_eV": -7.3}, "In 5s": {"electrons_per_atom": 1.4, "centre_eV": -5.4, "lower_mark_eV": -8.0, "upper_mark_eV": -1.1}, "In 5p": {"electrons_per_atom": 1.9, "centre_eV": -3.41, "lower_mark_eV": -7.1, "upper_mark_eV": -0.6}}, "states_at_the_fermi_level_per_eV_per_atom": 0.35, "mean_states_per_eV_per_atom_in_ranges_from_the_fermi_level": {"−1.5 to 0 eV": 0.36, "−0.3 to 0 eV": 0.31, "0 to 0.3 eV": 0.41, "0 to 1.5 eV": 0.63}, "shares_at_the_fermi_level_percent": {"In 5p": 26, "Ba 5d": 26, "Pt 5d": 15, "In 5s": 3, "the rest": 30}, "states_at_the_fermi_level_per_eV_per_atom_of_its_element": {"Ba 5d": 0.33, "Pt 5d": 0.14, "Zn 3d": 0.006, "In 5s": 0.061, "In 5p": 0.5}}, "structure": {"cell": {"a": 4.498, "c": 16.627}, "sites": [["Ba", "1a", 0, 0, 0], ["Ba", "2c", 0, 0, 0.2738], ["Pt", "2d", "1/3", "2/3", 0.1341], ["Pt", "2d", "1/3", "2/3", 0.6025], ["Zn", "2d", "1/3", "2/3", 0.8642], ["In", "2d", "1/3", "2/3", 0.4374]], "relaxed_in": "r²SCAN", "starting_structure": "a calculated one from the Alexandria database"}, "ground_state": {"method": "r²SCAN", "program": "our DFT code", "energy_above_hull_meV_per_atom": 74, "magnetic_order": "none"}, "notes_on_the_results": {"notes": ["Within 1.5 eV of the Fermi level the density of states, per eV and atom and averaged over about 0.1 eV, is highest (0.97) at the upper end of that range. Within 1.5 eV of the Fermi level it is lowest (0.26) at −0.40 eV."]}, "run_times": {"this_property": ["Our DFT code, r²SCAN single point with density of states, 2 runs (11 atoms, 243 k-points, 1,156-point k-mesh for the density of states): 25 to 64 s each on 16 vCPUs.", "Of these, the runs added for the analysis of the shells (methods run: r²SCAN) used 17 vCPU-minutes.", "Of these, the runs added for the analysis of the Fermi level (methods run: r²SCAN) used 6.7 vCPU-minutes.", "A calculation may also rest on runs that weren't added for it."]}}